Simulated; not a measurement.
{"formula": "Tb3Cu3Sb4", "space_group": "I-43d", "property": "point defect", "of": {"defect": "Cu on Tb's site"}, "method": {"name": "r²SCAN supercell at one k-point, searched from several starting structures in PBEsol, corrected for its size, and set against HSE06's band edges", "program": "VASP 6.6.1, with our DFT code for the band edges and the permittivity, and pydefect 0.10.1 for the correction"}, "notes": ["Charges from 0 to −4 were calculated, in a supercell of 60 atoms whose images lie 9.6 Å apart. There, at one mean-value k-point, away from Γ, VASP relaxed 17 defect structures with PBEsol, and then, with r²SCAN, the best at each charge that the defect held. A relaxation stops, often at its first step in the second functional, once it is predicted to gain under 4 meV more in the first or 8 meV in the second, and that gain is counted. One that runs out of steps may have up to 50 meV left. The size correction (after Kumagai and Oba) uses a static permittivity of 27, from our DFT code's perturbation theory with r²SCAN. That functional gives this crystal a direct gap of only 0.46 eV, so the permittivity is a rough one, from a coarse k-mesh that avoids the points of high symmetry.", "Each charge's spin was chosen at a k-point that splits degenerate levels, and in PBEsol unless another came close there, so a higher one may be the true one. Only the nearest neighbours are listed, so longer bonds may be left out.", "The remaining notes are on the crystal's structure and ground state.", "Tb is calculated as trivalent, with its 4f electrons held in the core, so their moment and levels are left out. Its PAW file is pslibrary's, regenerated with an added f projector that was set by agreement with VASP.", "With spin–orbit coupling a gap in r²SCAN is usually too narrow, so it needn't be nearer the real one than the gap without.", "The ground state's values with spin–orbit coupling are our DFT code's without it, plus the changes that VASP finds in r²SCAN, since our DFT code can't add it with our PAW files that hold 4f electrons in the core."], "caution": "Some of these results are doubtful; see the notes after them.", "values": {"host_band_gap_eV": 0.58, "stable_charges": [0, -1, -2], "further_charges_may_be_stable": true, "transition_levels": [{"charges": "0/-1", "above_valence_band_eV": 0.01, "below_conduction_band_eV": 0.56, "kind": "shallow acceptor"}, {"charges": "-1/-2", "above_valence_band_eV": 0.05, "below_conduction_band_eV": 0.52, "kind": "shallow acceptor"}], "formation_energy_with_fermi_level_at_valence_band_top_eV": {"0": 1.99, "-1": 2.0, "-2": 2.06}, "formation_energy_with_fermi_level_in_mid_gap_eV": 1.48, "growth_for_these_energies": {"favours_the_defect": "most", "chemical_potentials_from_elements_at_0_K_eV": {"Cu": 0.0, "Tb": -2.79}, "in_equilibrium_with": ["elemental Cu", "solid TbCuSb₂ from the Materials Project"]}, "opposite_growth": {"chemical_potentials_from_elements_at_0_K_eV": {"Cu": 0.0, "Tb": -2.7}, "in_equilibrium_with": ["elemental Cu", "solid TbSb from the Materials Project"], "adds_to_formation_energy_eV": 0.1}}, "structure": {"cell": {"a": 9.564}, "sites": [["Tb", "12a", 0.375, 0, 0.25], ["Cu", "12b", 0.875, 0, 0.25], ["Sb", "16c", 0.0787, 0.0787, 0.0787]], "relaxed_in": "r²SCAN", "starting_structure": "a calculated one from the Materials Project"}, "ground_state": {"method": "r²SCAN", "program": "our DFT code", "energy_above_hull_meV_per_atom": 0, "magnetic_order_without_4f_moments": "none"}, "notes_on_the_results": {"notes": ["Aligned by the mean electrostatic potential, HSE06's valence-band top lies 0.16 eV below r²SCAN's, and its conduction-band bottom 0.01 eV above r²SCAN's, whose gap is 0.41 eV with the supercell's settings. These values leave out spin–orbit coupling, which narrows the ground state's gap by 0.10 eV. The 4f electrons of Tb are held in the core, so any band edge, level or trapping that they would bring is left out. Unless it is said below, a deep level stays put while those edges move, so its depth changes by that edge's shift.", "The level (0/−1) is shallow: no deeper state of its hole was found by a search that began in PBEsol, and a hydrogen-like model with a calculated band mass of 0.72 free-electron masses binds it by roughly 0.013 eV. The level (−1/−2) is shallow: no deeper state of its hole was found by a search that began in PBEsol, and a hydrogen-like model with a calculated band mass of 0.72 free-electron masses binds it by roughly 0.053 eV.", "At a charge of −2, it has 4 Sb at 2.48 to 3.35 Å and 3 Cu at 2.55 to 2.98 Å, where Tb had 4 Cu at 2.93 Å and 8 Sb at 3.26 to 3.36 Å (of which 1 Cu is now 4.34 Å away and 4 Sb are now 4.01 to 4.71 Å away), and lies 1.5 Å off the site.", "Where Cu has a partly filled d or f shell, its levels are less sure, since r²SCAN misplaces such a shell. No run was made at a positive charge, since the search stops where PBEsol shows no level of the defect's own for more holes, so such a state isn't ruled out.", "The remaining notes are on the crystal's structure and ground state.", "The ground state's band edges weren't searched for again with spin–orbit coupling, so its gap with that may be too wide.", "Without spin–orbit coupling, a narrow gap in r²SCAN of a compound of Sb, Te, Hg or Tl can be too wide as well as too narrow."], "on_the_method": {"known_error": "This sort of defect wasn't checked systematically, but donors' levels deeper than 0.1 eV were 0.4 eV from measured ones on average, and anion vacancies' 0.6 eV; formation energies were 0.5 eV off for Schottky and Frenkel pairs, nearly all in halides, and a like calculation of neutral oxygen vacancies was 0.8 eV off."}}, "run_times": {"this_property": ["Our DFT code, r²SCAN single point (20 atoms, 3×3×3 k-mesh): 27 s on 4 vCPUs (Intel Xeon).", "Our DFT code, HSE06 single point with band energies (20 atoms, 32 k-points, bands at 1 k-point): 5.8 min on 16 vCPUs (Intel Xeon).", "Our DFT code, r²SCAN single point with band energies (20 atoms, 4×4×4 k-mesh, bands at 4 k-points): 62 s on 4 vCPUs (Intel Xeon).", "Our DFT code, r²SCAN DFPT permittivity and Born charges with their ground state (20 atoms, 3×3×3 k-mesh): 4.4 min on 16 vCPUs (AMD EPYC).", "Our DFT code, r²SCAN DFPT Γ-point phonons with their ground state (20 atoms, 3×3×3 k-mesh): 13 min on 16 vCPUs (AMD EPYC).", "pydefect, finite-size charge corrections, 15 runs: 2 to 3 s each on 4 vCPUs (AMD EPYC), summing to 32 s.", "Its runs, timed or not, include those on the perfect crystal, and any on an element, but not those behind its hull of competing phases."]}}